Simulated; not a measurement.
{"formula": "Cd6NiO8", "space_group": "Fm-3m", "property": "effective masses", "method": {"name": "r²SCAN+U without spin–orbit coupling or phonons, as the bare bands' conductivity masses, averaged over each edge's carriers at 300 K", "program": "The DFT code and BoltzTraP2 26.3.1", "known_error": "We have no test on the edges of a gap that may lie between d levels, whose masses depend strongly on the functional and the U."}, "notes": ["The distance to the next band is the least at one k-point, among the states within 0.1 eV of the edge.", "The remaining notes are on the crystal's structure and ground state.", "In a compound of low-spin Fe, Co or Ni without moments, the gap in r²SCAN+U can be too wide as well as too narrow."], "caution": "Some of these results are doubtful; see the notes after them.", "structure": {"cell": {"a": 9.232}, "sites": [["Cd", "24d", 0, 0.25, 0.25], ["Ni", "4a", 0, 0, 0], ["O", "8c", 0.25, 0.25, 0.25], ["O", "24e", 0.2068, 0, 0]], "relaxed_in": "r²SCAN+U (U = 2.4 eV on Ni)", "starting_structure": "a calculated one from the Open Quantum Materials Database"}, "values": {"electron_mass_mₑ": 0.23, "electron_density_of_states_mass_mₑ": 0.23, "effective_density_of_conduction_states_at_300_K_per_cm3": 2.7e+18, "conduction_bottom_at": "Γ", "distance_to_the_next_conduction_band_eV": 0.91, "hole_mass_mₑ": 1.1, "hole_density_of_states_mass_mₑ": 3.3, "effective_density_of_valence_states_at_300_K_per_cm3": 1.5e+20, "valence_top_at": "Γ", "distance_to_the_next_valence_band_eV": 0.0}, "ground_state": {"method": "r²SCAN+U", "program": "dft", "energy_above_hull_meV_per_atom": 26, "magnetic_order": "none"}, "notes_on_the_results": {"notes": ["Three bands meet at the valence top, to within 5 meV.", "The gap of these bands, 0.80 eV, is well under HSE06's with spin–orbit coupling, 1.72, but HSE06 can overstate the gaps of such compounds, so either may be the nearer."]}, "run_times": {"this_property": ["r²SCAN+U single point with band energies, 2 runs (15 atoms, 6×6×6 k-mesh): 8 s (bands at 20 k-points) and 16 s (bands at 32 k-points) on 4 vCPUs.", "r²SCAN+U single point with band energies, 4 runs (15 atoms, 6×6×6 k-mesh): from 6 s (bands at 150 k-points) to 17 s (bands at 320 k-points) on 16 vCPUs, summing to 49 s.", "BoltzTraP2, band interpolation and Boltzmann transport (15 atoms, 7 bands, 278 irreducible k-points): 15 s on 4 vCPUs (Intel Xeon).", "Together these used 16 vCPU-minutes."]}}